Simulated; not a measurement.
{"formula": "TaCl3", "space_group": "C2/m", "property": "relaxed structure and ground state", "method": {"name": "optB88-vdW", "program": "VASP 6.6.1", "in_general": "The crystal is relaxed with density functional theory in VASP, a plane-wave PAW code, using optB88-vdW, a nonlocal van der Waals functional, with spin. DFT starts from a learned potential's guess (PET-MAD or PET-OMat) where that lies near the starting structure, and from the starting structure too where the guess goes far. A few collinear magnetic orders are tried wherever a moment survives, and the relaxation keeps the starting symmetry unless such an order lowers it. All this is at 0 K, for perfectly ordered crystals, without zero-point energy, spin–orbit coupling or a Hubbard U. VASP gives the energies, forces and stresses, and our own optimiser moves the atoms and the cell, with the stress corrected for the finite cutoff.", "caveats": ["We have no measured structure of TaCl₃. This layered one is hypothetical, and may not be the solid that was measured."]}, "values": {"volume_Å3_per_atom": 23.25, "density_g_per_cm3": 5.13, "formation_energy_eV_per_atom": -1.432, "band_gap_eV": 0.25, "least_direct_gap_eV": 0.33, "magnetic_order": "none"}, "structure": {"cell": {"a": 6.175, "b": 9.866, "c": 6.368, "beta": 106.5}, "sites": [["Ta", "4g", 0, 0.1337, 0], ["Cl", "4i", 0.2593, 0, 0.28], ["Cl", "8j", 0.2383, 0.3316, 0.2234]], "relaxed_in": "optB88-vdW", "starting_structure": "a calculated one from the Alexandria database", "before_relaxation": {"space_group": "C2/m", "cell": {"a": 6.27, "b": 9.908, "c": 7.111, "beta": 105.27}, "sites": [["Ta", "4g", 0, 0.1333, 0], ["Cl", "4i", 0.2424, 0, 0.2536], ["Cl", "8j", 0.2338, 0.3306, 0.1957]]}}, "notes_on_the_results": {"notes": ["Relaxed TaCl₃: space group C2/m, 8 atoms in the primitive cell, 23.25 Å³ per atom, 5.13 g/cm³", "Neighbours: Ta has 6 Cl (2 at 2.42, 2 at 2.46 and 2 at 2.61 Å) and 1 Ta at 2.64 Å [TaCl₆ octahedron, angles 81 to 114°]. Cl1 has 2 Ta at 2.42 Å (66° apart). Cl2 has 2 Ta at 2.46 and 2.61 Å (99° apart).", "The strongest bonds, judged by their lengths, form layers, and the shortest contact between those is Cl–Cl at 3.46 Å.", "DFT ends in this structure both from the starting structure and from a learned potential's guess.", "Formation energy: −1.432 eV per atom, from bcc Ta (space group Im-3m) and Cl₂ molecules.", "Magnetism: no moments. No lower state came from starting with parallel or opposed spins.", "Band gap (optB88-vdW): 0.25 eV, indirect, from the zone-boundary point k = (0, 1, 0) to a point near k = (0.76, 0, −0.38). The least direct gap is 0.33 eV, at the zone-boundary point k = (0, 1, 0). Here k is in the reciprocal axes of the conventional cell."]}, "run_times": {"this_calculation": ["The learned potential PET-MAD, first guess at the structure, which DFT may not use (8 atoms): 10 s on 4 vCPUs (AMD EPYC).", "VASP, optB88-vdW single point, 6 runs (8 atoms): from 28 s (24 k-points, spin-polarised, light settings) to 83 s (128 k-points) on 16 vCPUs, summing to 4.2 min.", "The learned potential PET-OMat, finite-difference Hessian to precondition DFT's relaxation, 4 runs (8 atoms): 9 to 11 s each on 4 vCPUs (AMD EPYC), summing to 39 s.", "VASP, optB88-vdW relaxation, 4 runs (8 atoms): from 93 s (24 k-points, 3 steps) to 3.9 min (24 k-points, 7 steps) on 16 vCPUs, summing to 10 min.", "VASP, optB88-vdW single point with band energies (8 atoms, 5×5×5 k-mesh, bands at 231 k-points): 2.5 min on 16 vCPUs (AMD EPYC).", "Together these used 4.6 vCPU-hours."]}}